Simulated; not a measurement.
{"material": "amorphous Si₇₄H₂₆ at 1.964 g/cm³", "family": "covalent amorphous films", "design": {"base": "Si", "second": "H", "second_percent": 26, "third": null, "third_percent": 0, "fourth": null, "fourth_percent": 0, "packing": 89}, "nominal_atomic_percent": {"H": 26.0, "Si": 74.0}, "method": "One cell of this glass, which learned potentials quenched from the melt and DFT then relaxed. One cell's values scatter about the glass's. Springs hindered gas molecules from forming while it was hot, and where there is Si they also hinder any O from bonding to C or H. The density is an input. So fast a quench leaves far more dangling bonds than a real film has, and the composition may really crystallise or unmix. VASP then calculated the cells in r²SCAN+rVV10 at one k-point, without spin. A cell counts as relaxed if no force is over 0.15 eV/Å. A learned potential proposes how the ions follow a strain or a field, and directions in which it slides are pinned. That can leave one cell's modulus a fifth too high. The moduli are Voigt's averages, an upper bound. Neighbours are counted within 0.4 Å of the sum of their covalent radii but not across four-membered rings, and their means are over the atoms other than hydrogen. The mean bond length averages each kind of bond's median, and leaves out bonds to hydrogen. The formation energy is from the elements' crystals and molecules, whose runs had their own cutoff and k-meshes, with no correction. The electrons' responses are plain r²SCAN's. The spectrum is of independent electrons on a finer mesh, with the empty bands raised by HSE06's shift. The index is at 633 nm, from ε∞ in a finite field, with that spectrum's dispersion. A defect's absorption can pull a cell's index below √ε∞.", "check_against_measurements": {"summary": "Against measurements on deposited films, at their measured densities, this method's mean error, and its root-mean-square error in a change, were: Young's modulus 15% high and 31% (9 cases, and 4 with no value); index 31% high and 76% (10 cases, and 7 with no value); dielectric constant κ 4% low and 23% (13 cases, and 1 with no value). Over amorphous materials of all sorts, they were 1% high and 2% for 50 bond lengths, and 1% high and 13% for 53 coordination numbers. The index did no better than predicting no change. No formation energy or thermal conductivity was compared.", "properties": {"Young's modulus": {"bar": "missed, with an error in a change of 31%, against a bar of 22% and 143% for predicting no change", "least_change_taken_as_resolved": "37%"}, "dielectric constant κ": {"bar": "missed, with an error in a change of 23%, against a bar of 15% and 40% for predicting no change", "least_change_taken_as_resolved": "27%"}, "mean bond length": {"bar": "missed, with an error in a change of 2.7% among films, against a bar of 2% and 22% for predicting no change", "least_change_taken_as_resolved": "4%"}, "mean coordination number": {"bar": "missed, with an error in a change of 13% (15% among films), against a bar of 10% and 69% for predicting no change", "least_change_taken_as_resolved": "17%"}}, "failed": {"refractive index": "an error in a change of 76%, against a bar of 3.5% and 18% for predicting no change"}}, "atoms_in_the_cell": {"H": 32, "Si": 91}, "density_g_per_cm3": 1.964, "youngs_modulus_gpa": 69.36, "mean_coordination": 4.022, "mean_bond_length_angstrom": 2.343, "formation_energy_ev_per_atom": 0.21, "pressure_gpa": 1.501, "bulk_modulus_gpa": 48.114, "shear_modulus_gpa": 27.529, "hse06_gap_between_levels_at_gamma_ev": 0.127, "failures": ["It gave no response to a field. Its gap in r²SCAN is under 0.25 eV, which is too narrow for a finite field."], "structure_from_the_learned_potential": {"cubic_cell_side_angstrom": 12.982, "positions_angstrom": {"H": [[3.263, 2.931, 2.885], [7.078, 2.224, 0.858], [9.253, 12.032, 3.044], [8.314, 6.299, 4.043], [6.625, 12.518, 1.089], [5.527, 7.19, 1.378], [7.105, 8.618, 6.854], [6.152, 3.18, 5.486], [3.578, 12.139, 3.123], [6.114, 4.333, 0.291], [4.202, 6.124, 12.798], [8.038, 5.003, 5.608], [7.798, 10.682, 2.076], [3.152, 5.394, 3.122], [1.471, 7.056, 3.415], [2.575, 0.019, 5.117], [7.84, 11.483, 5.881], [7.598, 9.692, 5.016], [9.284, 6.525, 6.178], [5.138, 9.647, 2.099], [3.876, 9.929, 6.453], [7.873, 1.565, 5.958], [6.011, 10.585, 7.627], [10.604, 4.415, 4.92], [2.803, 6.993, 4.96], [5.594, 12.966, 6.766], [8.295, 1.324, 3.498], [0.483, 8.067, 5.556], [4.191, 4.079, 4.481], [5.147, 2.899, 12.923], [2.236, 10.254, 4.211], [9.776, 5.015, 2.898]], "Si": [[8.847, 8.829, 9.403], [6.972, 5.188, 12.42], [12.939, 8.87, 0.613], [0.537, 2.625, 9.687], [11.625, 5.488, 5.122], [10.733, 9.116, 6.274], [12.007, 6.847, 1.253], [3.217, 6.03, 11.682], [10.077, 6.619, 12.89], [4.26, 8.713, 9.378], [6.229, 5.087, 10.218], [3.114, 6.918, 6.409], [8.509, 1.114, 7.238], [2.69, 8.289, 11.076], [0.322, 2.247, 4.854], [2.524, 1.96, 2.031], [10.628, 6.845, 6.728], [0.836, 12.971, 7.693], [7.016, 1.836, 8.796], [10.301, 7.539, 10.714], [12.975, 11.252, 6.384], [10.192, 11.008, 3.586], [0.181, 6.149, 9.043], [0.821, 10.737, 4.232], [9.902, 3.8, 2.057], [0.655, 1.437, 11.665], [1.497, 4.745, 12.478], [9.932, 3.974, 8.959], [8.185, 2.081, 12.85], [11.081, 1.602, 5.11], [3.578, 2.289, 7.034], [5.617, 10.551, 9.061], [12.109, 8.93, 11.35], [8.679, 7.839, 1.294], [5.108, 5.818, 6.855], [0.722, 8.295, 9.793], [9.672, 1.733, 3.082], [12.884, 4.603, 10.785], [10.011, 11.596, 0.004], [6.652, 7.241, 0.399], [4.247, 12.347, 9.521], [12.101, 3.193, 1.536], [3.501, 12.881, 1.827], [5.256, 12.278, 0.538], [9.0, 9.342, 4.679], [11.565, 10.658, 1.664], [12.491, 8.826, 4.7], [1.121, 9.938, 8.14], [1.701, 5.589, 3.355], [11.414, 7.114, 3.48], [10.061, 10.414, 8.122], [10.812, 12.189, 9.504], [4.073, 4.24, 10.326], [7.602, 4.095, 8.656], [2.527, 3.546, 8.648], [3.106, 9.022, 7.358], [8.984, 11.918, 6.721], [1.943, 11.796, 9.415], [9.913, 0.815, 0.832], [5.15, 0.335, 11.435], [9.149, 4.353, 12.808], [0.447, 5.078, 1.462], [1.625, 5.306, 7.356], [4.817, 3.766, 5.79], [12.008, 1.127, 8.576], [4.268, 2.445, 11.82], [8.332, 10.084, 0.823], [7.358, 0.975, 10.953], [5.094, 0.812, 7.906], [0.929, 12.169, 11.524], [10.871, 6.12, 8.881], [2.247, 2.584, 12.835], [0.745, 4.545, 5.26], [7.488, 7.642, 7.911], [10.476, 2.309, 7.311], [5.565, 6.867, 8.949], [10.736, 3.657, 11.172], [9.126, 7.413, 3.491], [7.409, 5.578, 6.826], [1.886, 11.68, 0.61], [6.579, 9.353, 12.412], [0.353, 1.512, 2.673], [4.738, 9.987, 0.7], [7.421, 10.303, 10.452], [10.978, 12.223, 5.462], [11.789, 11.22, 11.36], [1.954, 1.049, 6.0], [2.426, 9.426, 0.208], [11.572, 1.988, 12.58], [0.284, 12.082, 2.309], [8.834, 12.152, 10.844]]}}, "structure_relaxed_by_dft": {"cubic_cell_side_angstrom": 12.982, "positions_angstrom": {"H": [[3.229, 2.949, 2.919], [7.045, 2.223, 0.935], [9.19, 12.025, 3.043], [8.288, 6.284, 4.008], [6.656, 12.581, 1.048], [5.554, 7.222, 1.309], [7.1, 8.626, 6.859], [6.188, 3.173, 5.523], [3.568, 12.139, 3.119], [6.092, 4.378, 0.323], [4.209, 6.121, 12.778], [8.039, 4.971, 5.606], [7.734, 10.703, 2.033], [3.185, 5.373, 3.093], [1.488, 7.047, 3.408], [2.594, 12.982, 5.113], [7.865, 11.488, 5.858], [7.584, 9.661, 5.028], [9.299, 6.49, 6.149], [5.182, 9.648, 2.094], [3.859, 9.968, 6.456], [7.848, 1.564, 5.99], [5.999, 10.593, 7.603], [10.632, 4.377, 4.924], [2.859, 7.011, 4.948], [5.583, 12.966, 6.764], [8.299, 1.3, 3.5], [0.528, 8.038, 5.551], [4.238, 4.112, 4.5], [5.149, 2.902, 12.928], [2.223, 10.264, 4.18], [9.831, 5.057, 2.9]], "Si": [[8.851, 8.834, 9.414], [6.974, 5.187, 12.426], [12.932, 8.862, 0.632], [0.54, 2.63, 9.702], [11.648, 5.461, 5.115], [10.728, 9.076, 6.263], [12.009, 6.838, 1.272], [3.202, 6.038, 11.675], [10.101, 6.616, 12.906], [4.267, 8.711, 9.375], [6.22, 5.082, 10.227], [3.144, 6.926, 6.401], [8.491, 1.108, 7.269], [2.688, 8.308, 11.066], [0.324, 2.239, 4.864], [2.517, 1.974, 2.044], [10.633, 6.807, 6.722], [0.837, 0.016, 7.693], [6.991, 1.837, 8.822], [10.304, 7.543, 10.73], [12.972, 11.271, 6.397], [10.147, 11.015, 3.582], [0.179, 6.138, 9.036], [0.802, 10.735, 4.228], [9.89, 3.829, 2.072], [0.654, 1.424, 11.677], [1.485, 4.739, 12.479], [9.914, 3.981, 8.96], [8.138, 2.065, 12.913], [11.083, 1.605, 5.124], [3.582, 2.285, 7.027], [5.618, 10.556, 9.042], [12.118, 8.924, 11.349], [8.711, 7.87, 1.281], [5.1, 5.799, 6.903], [0.722, 8.286, 9.78], [9.667, 1.746, 3.09], [12.863, 4.607, 10.791], [9.994, 11.595, 12.952], [6.694, 7.272, 0.345], [4.229, 12.335, 9.518], [12.075, 3.177, 1.532], [3.503, 12.897, 1.83], [5.269, 12.308, 0.548], [8.985, 9.328, 4.678], [11.536, 10.667, 1.674], [12.512, 8.796, 4.713], [1.11, 9.917, 8.126], [1.734, 5.575, 3.341], [11.409, 7.099, 3.493], [10.061, 10.393, 8.105], [10.843, 12.172, 9.488], [4.058, 4.23, 10.32], [7.587, 4.097, 8.657], [2.519, 3.536, 8.637], [3.111, 9.031, 7.349], [8.982, 11.92, 6.733], [1.934, 11.781, 9.396], [9.91, 0.812, 0.843], [5.12, 0.327, 11.433], [9.142, 4.343, 12.838], [0.444, 5.055, 1.476], [1.638, 5.311, 7.344], [4.844, 3.754, 5.812], [12.007, 1.135, 8.596], [4.268, 2.448, 11.82], [8.302, 10.098, 0.793], [7.336, 0.99, 10.99], [5.084, 0.805, 7.913], [0.95, 12.158, 11.523], [10.856, 6.124, 8.891], [2.251, 2.584, 12.84], [0.78, 4.536, 5.241], [7.507, 7.643, 7.903], [10.457, 2.305, 7.323], [5.592, 6.879, 8.966], [10.718, 3.673, 11.187], [9.113, 7.402, 3.479], [7.412, 5.582, 6.813], [1.893, 11.68, 0.615], [6.559, 9.377, 12.363], [0.343, 1.513, 2.672], [4.763, 10.012, 0.704], [7.43, 10.333, 10.43], [10.973, 12.219, 5.457], [11.81, 11.21, 11.348], [1.973, 1.039, 5.99], [2.438, 9.413, 0.232], [11.557, 1.979, 12.57], [0.265, 12.1, 2.302], [8.86, 12.18, 10.841]]}}, "run_times": ["melt and quenches on learned NEPs in LAMMPS, and an anneal on PET-MAD-S 1.6, 6 runs (123 atoms): 5,566 to 6,743 s each on 4 vCPUs (AMD EPYC).", "r²SCAN+rVV10 relaxation in VASP, 6 runs (123 atoms): 261 to 683 s each on 16 vCPUs (AMD EPYC, Intel Xeon).", "r²SCAN response to a field in VASP, with no result, 3 runs: 70 to 120 s each on 16 vCPUs (AMD EPYC).", "r²SCAN+rVV10 elastic constants in VASP, 6 runs (123 atoms): 576 to 2,217 s each on 16 vCPUs (AMD EPYC, Intel Xeon).", "HSE06 levels in VASP, 4 runs (123 atoms): 368 to 613 s each on 16 vCPUs (AMD EPYC).", "r²SCAN optical spectrum in VASP, 4 runs (123 atoms): 284 to 437 s each on 16 vCPUs (AMD EPYC, Intel Xeon).", "r²SCAN response to a field in VASP (123 atoms): 2,533 s on 16 vCPUs (AMD EPYC).", "r²SCAN response to a field in VASP (again, by damped steps, as the Born charges had missed their sum rule) (123 atoms): 6,319 s on 16 vCPUs (AMD EPYC).", "r²SCAN+rVV10 force constants in VASP (123 atoms): 532 s on 16 vCPUs (AMD EPYC)."]}